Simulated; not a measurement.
{"series": "Ions by the loss of H from SiHBrX, in the gas", "what_changes": "the ligand X", "about": "These values are gathered from the members' own records, and the series may have further members that aren't given here. A pair of members is compared in the methods that have both. The methods disagree on it if two put it in opposite orders, each by more than any stated margin, and it's otherwise too close to tell if one is within that margin. Signs are counted likewise. A percentage is null where the mean size is within the margin. Agreement between methods doesn't show that they're right.", "quantities": [{"quantity": "the threshold at 0 K of dissociative attachment, with the electron on what is lost, in eV", "methods_and_checks": ["A threshold is the least energy that an electron has to bring for the parts at rest, with no barrier or resonance calculated, and a negative one means that the step gives out energy. Single points in PySCF, in a triple-zeta basis with diffuse functions (quadruple zeta for CCSD(T)), on ωB97X-D3(BJ) structures, with a shared spin–orbit shift and, unless the value is vertical, zero-point energy. A member may never have been made. Each ion has the lowest form that any start reached. Other isomers weren't searched for, and may lie lower. Thresholds of attachment aren't checked against measurements."], "members": [{"member": "e⁻ + SiHFBr → SiFBr + H⁻ (X = F)", "ωB97M-V": 0.97, "PBE0-D3(BJ)": 1.38, "r²SCAN-D4": 1.43, "B2GP-PLYP-D3(BJ)": 1.38, "CCSD(T)": 1.16}, {"member": "e⁻ + SiHClBr → SiClBr + H⁻ (X = Cl)", "ωB97M-V": 1.1, "PBE0-D3(BJ)": 1.49, "r²SCAN-D4": 1.53, "B2GP-PLYP-D3(BJ)": 1.49, "CCSD(T)": 1.28}, {"member": "e⁻ + SiHBrI → SiBrI + H⁻ (X = I)", "ωB97M-V": 1.19, "PBE0-D3(BJ)": 1.54, "r²SCAN-D4": 1.57, "B2GP-PLYP-D3(BJ)": 1.54, "CCSD(T)": 1.34}], "agreement": {"margin": 0.05, "all methods": {"on_each_member's_sign": {"agree": 3, "disagree": 0}, "on_each_pair's_order": {"agree": 2, "disagree": 0, "too_close_to_tell": 1}}, "PBE0-D3(BJ) against ωB97M-V": {"on_each_member's_sign": {"agree": 3, "disagree": 0}, "on_each_pair's_order": {"agree": 2, "disagree": 0, "too_close_to_tell": 1}, "mean_difference": 0.383, "mean_absolute_difference_as_percent_of_the_mean_size": 35.3, "mean_absolute_difference_in_changes_between_members_as_percent_of_their_mean_size": 27.3}, "r²SCAN-D4 against ωB97M-V": {"on_each_member's_sign": {"agree": 3, "disagree": 0}, "on_each_pair's_order": {"agree": 2, "disagree": 0, "too_close_to_tell": 1}, "mean_difference": 0.423, "mean_absolute_difference_as_percent_of_the_mean_size": 39.0, "mean_absolute_difference_in_changes_between_members_as_percent_of_their_mean_size": 36.4}, "B2GP-PLYP-D3(BJ) against ωB97M-V": {"on_each_member's_sign": {"agree": 3, "disagree": 0}, "on_each_pair's_order": {"agree": 2, "disagree": 0, "too_close_to_tell": 1}, "mean_difference": 0.383, "mean_absolute_difference_as_percent_of_the_mean_size": 35.3, "mean_absolute_difference_in_changes_between_members_as_percent_of_their_mean_size": 27.3}, "CCSD(T) against ωB97M-V": {"on_each_member's_sign": {"agree": 3, "disagree": 0}, "on_each_pair's_order": {"agree": 3, "disagree": 0}, "mean_difference": 0.173, "mean_absolute_difference_as_percent_of_the_mean_size": 16.0, "mean_absolute_difference_in_changes_between_members_as_percent_of_their_mean_size": 18.2}}}, {"quantity": "the threshold at 0 K of dissociative ionisation, in eV", "methods_and_checks": ["A threshold is the least energy that an electron has to bring for the parts at rest, with no barrier or resonance calculated, and a negative one means that the step gives out energy. Single points in PySCF, in a triple-zeta basis with diffuse functions (quadruple zeta for CCSD(T)), on ωB97X-D3(BJ) structures, with a shared spin–orbit shift and, unless the value is vertical, zero-point energy. A member may never have been made. Each ion has the lowest form that any start reached. Other isomers weren't searched for, and may lie lower. The check that follows covers only the members that are marked as within it. On 16 measured thresholds of dissociative ionisation (of halomethanes, three hydrides and three carbonyls), ωB97M-V is off by a mean of 0.25 eV (2.1%), which passes the limit of 3% that was set beforehand, as do its trends."], "members": [{"member": "e⁻ + SiHFBr → SiFBr⁺ + H + 2 e⁻ (X = F)", "ωB97M-V": 11.61, "PBE0-D3(BJ)": 11.68, "r²SCAN-D4": 11.7, "B2GP-PLYP-D3(BJ)": 11.64, "CCSD(T)": 11.75}, {"member": "e⁻ + SiHClBr → SiClBr⁺ + H + 2 e⁻ (X = Cl)", "ωB97M-V": 11.31, "PBE0-D3(BJ)": 11.34, "r²SCAN-D4": 11.37, "B2GP-PLYP-D3(BJ)": 11.31, "CCSD(T)": 11.43}, {"member": "e⁻ + SiHBrI → SiBrI⁺ + H + 2 e⁻ (X = I)", "ωB97M-V": 10.94, "PBE0-D3(BJ)": 10.94, "r²SCAN-D4": 10.96, "B2GP-PLYP-D3(BJ)": 10.89, "CCSD(T)": 11.0}], "agreement": {"margin": 0.05, "all methods": {"on_each_member's_sign": {"agree": 3, "disagree": 0}, "on_each_pair's_order": {"agree": 3, "disagree": 0}}, "PBE0-D3(BJ) against ωB97M-V": {"on_each_member's_sign": {"agree": 3, "disagree": 0}, "on_each_pair's_order": {"agree": 3, "disagree": 0}, "mean_difference": 0.0333, "mean_absolute_difference_as_percent_of_the_mean_size": 0.3, "mean_absolute_difference_in_changes_between_members_as_percent_of_their_mean_size": 10.4}, "r²SCAN-D4 against ωB97M-V": {"on_each_member's_sign": {"agree": 3, "disagree": 0}, "on_each_pair's_order": {"agree": 3, "disagree": 0}, "mean_difference": 0.0567, "mean_absolute_difference_as_percent_of_the_mean_size": 0.5, "mean_absolute_difference_in_changes_between_members_as_percent_of_their_mean_size": 10.4}, "B2GP-PLYP-D3(BJ) against ωB97M-V": {"on_each_member's_sign": {"agree": 3, "disagree": 0}, "on_each_pair's_order": {"agree": 3, "disagree": 0}, "mean_difference": -0.00667, "mean_absolute_difference_as_percent_of_the_mean_size": 0.2, "mean_absolute_difference_in_changes_between_members_as_percent_of_their_mean_size": 11.9}, "CCSD(T) against ωB97M-V": {"on_each_member's_sign": {"agree": 3, "disagree": 0}, "on_each_pair's_order": {"agree": 3, "disagree": 0}, "mean_difference": 0.107, "mean_absolute_difference_as_percent_of_the_mean_size": 0.9, "mean_absolute_difference_in_changes_between_members_as_percent_of_their_mean_size": 11.9}}}, {"quantity": "the threshold at 0 K of dissociative attachment, with the electron on what remains, in eV", "methods_and_checks": ["A threshold is the least energy that an electron has to bring for the parts at rest, with no barrier or resonance calculated, and a negative one means that the step gives out energy. Single points in PySCF, in a triple-zeta basis with diffuse functions (quadruple zeta for CCSD(T)), on ωB97X-D3(BJ) structures, with a shared spin–orbit shift and, unless the value is vertical, zero-point energy. A member may never have been made. Each ion has the lowest form that any start reached. Other isomers weren't searched for, and may lie lower. Thresholds of attachment aren't checked against measurements."], "members": [{"member": "e⁻ + SiHFBr → SiFBr⁻ + H (X = F)", "ωB97M-V": 0.9, "PBE0-D3(BJ)": 0.9, "r²SCAN-D4": 1.01, "B2GP-PLYP-D3(BJ)": 0.97, "CCSD(T)": 0.97}, {"member": "e⁻ + SiHClBr → SiClBr⁻ + H (X = Cl)", "ωB97M-V": 0.65, "PBE0-D3(BJ)": 0.64, "r²SCAN-D4": 0.74, "B2GP-PLYP-D3(BJ)": 0.69, "CCSD(T)": 0.68}, {"member": "e⁻ + SiHBrI → SiBrI⁻ + H (X = I)", "ωB97M-V": 0.41, "PBE0-D3(BJ)": 0.4, "r²SCAN-D4": 0.49, "B2GP-PLYP-D3(BJ)": 0.45, "CCSD(T)": 0.43}], "agreement": {"margin": 0.05, "all methods": {"on_each_member's_sign": {"agree": 3, "disagree": 0}, "on_each_pair's_order": {"agree": 3, "disagree": 0}}, "PBE0-D3(BJ) against ωB97M-V": {"on_each_member's_sign": {"agree": 3, "disagree": 0}, "on_each_pair's_order": {"agree": 3, "disagree": 0}, "mean_difference": -0.00667, "mean_absolute_difference_as_percent_of_the_mean_size": 1.0, "mean_absolute_difference_in_changes_between_members_as_percent_of_their_mean_size": 2.0}, "r²SCAN-D4 against ωB97M-V": {"on_each_member's_sign": {"agree": 3, "disagree": 0}, "on_each_pair's_order": {"agree": 3, "disagree": 0}, "mean_difference": 0.0933, "mean_absolute_difference_as_percent_of_the_mean_size": 14.3, "mean_absolute_difference_in_changes_between_members_as_percent_of_their_mean_size": 6.1}, "B2GP-PLYP-D3(BJ) against ωB97M-V": {"on_each_member's_sign": {"agree": 3, "disagree": 0}, "on_each_pair's_order": {"agree": 3, "disagree": 0}, "mean_difference": 0.05, "mean_absolute_difference_as_percent_of_the_mean_size": 7.7, "mean_absolute_difference_in_changes_between_members_as_percent_of_their_mean_size": 6.1}, "CCSD(T) against ωB97M-V": {"on_each_member's_sign": {"agree": 3, "disagree": 0}, "on_each_pair's_order": {"agree": 3, "disagree": 0}, "mean_difference": 0.04, "mean_absolute_difference_as_percent_of_the_mean_size": 6.1, "mean_absolute_difference_in_changes_between_members_as_percent_of_their_mean_size": 10.2}}}]}